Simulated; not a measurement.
{"formula": "ZrO2", "space_group": "P2_1/c", "property": "a dopant's or impurity's charge states, levels and formation energy", "of": {"defect": "Be on Zr's site"}, "series": ["Guests on Zr's site in ZrO2 (P2_1/c)", "Be on Zr's site in different crystals"], "results": {"r²SCAN": {"method": {"name": "r²SCAN supercell at one k-point, searched from several starting structures in PBEsol, with more supplied afterwards, corrected for its size, and set against HSE06's band edges, with the energies of the states that are stable or nearly so from a larger supercell of 144 atoms", "program": "VASP 6.6.1 for the supercells and the alignment of the band edges, and our DFT code for the host's permittivities, gap in HSE06 and competing phases, with our own scripts for the search, the relaxations and the size correction", "known_error": "As it's run here, against 16 measured levels of s and p elements on a site (12 in Si or Ge), this method was 0.09 eV off on average, or 7% of the gap (34% at worst), where guessing mid-gap is 31% off. That passed our mark. It gave no value for 2 more. The tests of the method as it's run here weren't blind: the calculation, and our rules for which values count, were refined after results on those cases had been seen, though nothing was fitted to them. Formation energies were checked only for 8 interstitial 3d metals in Si, and were 0.43 eV (16%) from measured ones on average, and mostly too low.", "formation_energies": "They are VASP's, all lowered by 0.01 eV, which is our DFT code's difference from it on single points at a charge of −2, each with its own elements. That is because VASP's PAW files here are lighter."}, "values": {"host_band_gap_in_HSE06_eV": 5.21, "stable_charges": null, "transition_levels": [{"charges": "+2/+1", "above_valence_band_eV": 0.74, "below_conduction_band_eV": 4.47}, {"charges": "+1/0", "above_valence_band_eV": null, "below_conduction_band_eV": null}, {"charges": "0/-2", "above_valence_band_eV": null, "below_conduction_band_eV": null}], "formation_energy_with_fermi_level_at_valence_band_top_eV": {"+2": 2.17, "+1": 2.91, "0": null, "-2": 6.98}, "formation_energy_with_fermi_level_in_mid_gap_eV": 1.77, "growth_for_these_energies": {"favours_the_defect": "most", "chemical_potentials_from_elements_at_0_K_eV": {"Be": -4.85, "Zr": -9.04}, "in_equilibrium_with": ["O₂ gas at 1000 K and 1 bar", "solid BeO from the Materials Project"]}, "unpaired_electrons": {"+2": 0, "+1": 1, "0": 0, "-2": 0}}, "bader_charges": {"method": "Bader's partition of r²SCAN's density in our DFT code, on VASP's structures and spins, in units of e. They are usually much smaller than formal charges.", "by_the_cell's_charge": {"+2": {"guest": 1.76, "atom_that_it_replaces": 2.69, "nearest_neighbours": [{"element": "O", "count": 4, "mean_charge": -1.14, "in_the_perfect_crystal": -1.34}]}, "+1": {"guest": 1.76, "atom_that_it_replaces": 2.69, "nearest_neighbours": [{"element": "O", "count": 3, "mean_charge": -1.48, "in_the_perfect_crystal": -1.35}]}, "−2": {"guest": 1.76, "atom_that_it_replaces": 2.69, "nearest_neighbours": [{"element": "O", "count": 3, "mean_charge": -1.46, "in_the_perfect_crystal": -1.32}]}}}, "second_code": {"method": "Our DFT code repeated the stable states in r²SCAN as single points on VASP's structures and spins, with its own PAW files and its own energies of the elements. It then searched each for a lower electronic state, with the spin free and the atoms held. The structures, the band edges, any change in a larger supercell and any hydrogen-like estimate are taken from the first calculation, so those aren't checked.", "levels_above_valence_band": {"(+2/+1)": {"VASP_eV": 0.74, "dft_eV": 0.74, "difference_as_percent_of_the_gap": 0.1}}, "formation_energy_from_the_elements_in_mid_gap": {"VASP_eV": 5.97, "dft_eV": 5.96, "difference_as_percent": -0.1}, "search_by_charge": {"+2": "It found no state more than 0.05 eV lower.", "+1": "It found no state more than 0.05 eV lower.", "−2": "It found no state more than 0.05 eV lower."}}, "g0w0": {"method": "Our DFT code ran G₀W₀ from r²SCAN, without spin–orbit coupling, on the host's own cell, with a k-mesh of 3×3×3, and on the defect's closed shells, with the supercell's 72 sites and one k-point. A closed shell's quasiparticle gives the level with the atoms held, and our own code corrects that for the cell's size, taking its charge as a point. VASP's energy of the relaxation that follows is added where an electron leaves, and subtracted where one arrives. A level that takes several electrons at once is the mean of its steps. These levels weren't converged in the cell's size or checked against measurements, and a d or f level can depend strongly on the functional from which G₀W₀ starts.", "host's_gap_eV": 5.5, "levels": {"(+2/+1)": {"r²SCAN's_level_as_percent_of_HSE06's_gap": 14, "G₀W₀'s_level_above_its_valence_band_eV": 1.02, "as_percent_of_its_gap": 19, "steps": [{"from_charge": 2, "to_charge": 1, "G₀W₀'s_level_with_the_atoms_held_eV": 4.64, "r²SCAN's_relaxation_energy_eV": 3.63, "change_in_a_larger_supercell_eV": 0.01}]}}}}, "HSE06": {"method": {"name": "HSE06 supercell at one k-point, with the atoms relaxed from where r²SCAN left them after a search in PBEsol, and from the structures that were supplied afterwards, and corrected for its size, with r²SCAN's changes of energy in a larger supercell of 144 atoms", "program": "Our DFT code, after the semilocal runs in VASP 6.6.1, with our own scripts for the search, the relaxations and the size correction", "known_error": "As it's run here, against 18 measured levels of s and p elements on a site (13 in Si or Ge), this method was 0.08 eV off on average, or 9% of the gap (36% at worst), and mostly too high, where guessing mid-gap is 32% off. That passed our mark. The tests of the method as it's run here weren't blind: the calculation, and our rules for which values count, were refined after results on those cases had been seen, though nothing was fitted to them."}, "values": {"host_band_gap_eV": 5.29, "stable_charges": null, "transition_levels": [{"charges": "+2/+1", "above_valence_band_eV": 1.02, "below_conduction_band_eV": 4.26}, {"charges": "+1/-2", "above_valence_band_eV": null, "below_conduction_band_eV": null}], "capture_of_a_carrier": {"charge_before": 2, "captures": "electron", "zero_phonon_line_eV": 4.26, "relaxation_energy_eV": null, "mean_phonon_energy_meV": null, "huang_rhys_factor": null, "classical_barrier_to_nonradiative_capture_eV": null, "emission_peak_if_radiative_eV": null, "emission_width_at_300_K_eV": null}}}, "DD-RSH-CAM": {"method": {"name": "DD-RSH-CAM supercell at one k-point, with the atoms relaxed from where r²SCAN left them after a search in PBEsol, and from the structures that were supplied afterwards, and corrected for its size, with r²SCAN's changes of energy in a larger supercell of 144 atoms", "program": "Our DFT code, after the semilocal runs in VASP 6.6.1, with our own scripts for the search, the relaxations and the size correction", "known_error": "As it's run here, against 16 measured levels of s and p elements on a site (13 in Si or Ge), this method was 0.10 eV off on average, or 10% of the gap (42% at worst), and mostly too high, where guessing mid-gap is 31% off. That passed our mark. It gave no value for 2 more. The tests of the method as it's run here weren't blind: the calculation, and our rules for which values count, were refined after results on those cases had been seen, though nothing was fitted to them."}, "values": {"host_band_gap_eV": 6.33, "stable_charges": null, "transition_levels": [{"charges": "+2/+1", "above_valence_band_eV": 1.7, "below_conduction_band_eV": 4.63}, {"charges": "+1/-2", "above_valence_band_eV": null, "below_conduction_band_eV": null}]}}}, "agreement": "This defect has no settled list of stable charges in r²SCAN, HSE06 or DD-RSH-CAM, so the functionals aren't compared on those, or on whether it has donor or acceptor levels. The one level that can be compared is (+2/+1): r²SCAN, HSE06 and DD-RSH-CAM put it 14%, 19% and 27% of the way up their gaps, and differ by 13% of the gap. Levels that aren't settled in r²SCAN, HSE06 and DD-RSH-CAM are left out of this comparison, and may differ more. These results aren't independent: they share the structures that were supplied, the hybrids otherwise start from r²SCAN's structures and spins, or from each other's, and try no other charge, and r²SCAN takes HSE06's band edges.", "formation_energy_from_the_elements_in_mid_gap": {"about": "The guest comes from its element at 0 K, and any atom that it replaces returns to its own, so no compound limits their chemical potentials. The Fermi level is in the middle of HSE06's gap, and each method has its own lowest charge there. The elements have r²SCAN's structures and magnetic orders in each method, but for weak moments and moves worth under 0.05 eV, and any change that r²SCAN found in a larger supercell is added in each. Unless it's noted otherwise, the r²SCAN and rev-vdW-DF2 values are VASP's, shifted by our DFT code's difference from it on single points in r²SCAN. The HSE06 value comes from the same code and supercells as its levels, with no dispersion forces. The rev-vdW-DF2 value comes from single points in VASP on r²SCAN's structures and spins, at each charge within 0.5 eV of the lowest in r²SCAN. HSE06's and rev-vdW-DF2's formation energies haven't been checked against measurements. HSE06's value rests on elemental Zr, and a hybrid is poorly suited to a metal with partly filled d bands.", "r²SCAN": {"program": "VASP, shifted towards our DFT code", "charge": -2, "energy_eV": 5.96}, "HSE06": {"program": "our DFT code", "charge": -2, "energy_eV": 5.86, "by_charge_with_fermi_level_at_valence_band_top_eV": {"−2": 11.15}}, "rev-vdW-DF2": {"program": "VASP, shifted towards our DFT code", "charge": -2, "energy_eV": 5.45}, "agreement": {"on_the_sign": "they agree", "spread_eV": 0.51, "spread_as_percent_of_the_mean_size": 9}}, "explaining_quantities": {"about": "These are for the first supercell, and the charges that came out stable, except those whose energy is only an estimate. Each functional relaxes from the last one's structure, and stops once it's predicted to gain under 8 meV more (16 in r²SCAN, after its first step), so distances may be a few hundredths of an Å off its own minimum, or still the last one's. One k-point can split bonds that should be equal, by as much as 6% for a soft centre in a narrow gap, and so a splitting of that size doesn't show a real distortion. A guest's move off its site may be false too. Orbitals are Kohn–Sham ones at the supercell's one k-point, which misses the band edges, and count from that functional's own valence-band top with no correction for the cell's charge, so they aren't transition levels. The nearest atoms needn't all be bonded.", "host_band_edges_on_r²SCAN's_structure_with_the_mean_potentials_aligned": {"r²SCAN": {"valence_band_top_eV": 0.0, "conduction_band_bottom_eV": 4.15}, "HSE06": {"valence_band_top_eV": -0.7, "conduction_band_bottom_eV": 4.51}}, "host_static_permittivity_in_r²SCAN_principal_values": [16.5, 21.0, 22.8], "r²SCAN": {"moments_and_shares": "within VASP's atomic spheres", "nearest_atoms_of_the_replaced_atom_Å": {"O": [2.06, 2.07, 2.15, 2.16, 2.17, 2.26, 2.26]}, "by_charge": {"+2": {"is_settled": false, "nearest_atoms_Å": {"O": [1.58, 1.61, 1.66, 1.83, 2.66, 2.73], "Zr": [2.81]}, "guest_off_its_site_Å": 1.1, "largest_move_of_a_host_atom_Å": 1.93, "the_cell's_moment_μB": 0, "highest_filled_orbital": {"eV": -0.04, "percent_on_the_guest": 0}, "lowest_empty_orbital": {"eV": 3.27, "percent_on_the_guest": 0}}, "+1": {"is_settled": false, "nearest_atoms_Å": {"O": [1.54, 1.57, 1.6, 2.81, 2.88, 3.01], "Zr": [2.77]}, "guest_off_its_site_Å": 1.22, "largest_move_of_a_host_atom_Å": 1.01, "the_cell's_moment_μB": 1, "moment_on_the_guest_μB": 0.0, "highest_filled_orbital": {"eV": -0.02, "percent_on_the_guest": 0}, "lowest_empty_orbital": {"eV": 1.38, "percent_on_the_guest": 0}}, "-2": {"is_settled": false, "no_atom_moved_in_this_functional": true, "nearest_atoms_Å": {"O": [1.54, 1.55, 1.59, 2.83, 2.99], "Zr": [2.62, 3.09]}, "guest_off_its_site_Å": 1.07, "largest_move_of_a_host_atom_Å": 0.23, "the_cell's_moment_μB": 0, "highest_filled_orbital": {"eV": 0.02, "percent_on_the_guest": 0}, "lowest_empty_orbital": {"eV": 4.36, "percent_on_the_guest": 0}}}}, "HSE06": {"moments_and_shares": "Hirshfeld's and Voronoi's, in our DFT code", "nearest_atoms_of_the_replaced_atom_Å": {"O": [2.06, 2.06, 2.15, 2.15, 2.17, 2.26, 2.27]}, "by_charge": {"+2": {"is_settled": false, "nearest_atoms_Å": {"O": [1.57, 1.61, 1.66, 1.82, 2.63, 2.71], "Zr": [2.8]}, "guest_off_its_site_Å": 1.12, "largest_move_of_a_host_atom_Å": 1.99, "the_cell's_moment_μB": 0, "highest_filled_orbital": {"eV": -0.04, "percent_on_the_guest": 0}, "lowest_empty_orbital": {"eV": 5.24, "percent_on_the_guest": 1}}, "+1": {"is_settled": false, "nearest_atoms_Å": {"O": [1.54, 1.57, 1.6, 2.82, 2.91, 3.02], "Zr": [2.76]}, "guest_off_its_site_Å": 1.25, "largest_move_of_a_host_atom_Å": 1.05, "the_cell's_moment_μB": 1, "moment_on_the_guest_μB": 0.0, "highest_filled_orbital": {"eV": -0.03, "percent_on_the_guest": 0}, "lowest_empty_orbital": {"eV": 2.99, "percent_on_the_guest": 0}}, "-2": {"is_settled": false, "nearest_atoms_Å": {"O": [1.54, 1.55, 1.58, 2.84, 2.99], "Zr": [2.61, 3.09]}, "guest_off_its_site_Å": 1.07, "largest_move_of_a_host_atom_Å": 0.23, "the_cell's_moment_μB": 0, "highest_filled_orbital": {"eV": -0.02, "percent_on_the_guest": 0}, "lowest_empty_orbital": {"eV": 5.5, "percent_on_the_guest": 0}}}}, "DD-RSH-CAM": {"moments_and_shares": "Hirshfeld's and Voronoi's, in our DFT code", "nearest_atoms_of_the_replaced_atom_Å": {"O": [2.05, 2.07, 2.14, 2.14, 2.16, 2.27, 2.29]}, "by_charge": {"+2": {"is_settled": false, "nearest_atoms_Å": {"O": [1.56, 1.6, 1.67, 1.8, 2.63, 2.69], "Zr": [2.79]}, "guest_off_its_site_Å": 1.14, "largest_move_of_a_host_atom_Å": 2.04, "the_cell's_moment_μB": 0, "highest_filled_orbital": {"eV": -0.06, "percent_on_the_guest": 0}, "lowest_empty_orbital": {"eV": 6.35, "percent_on_the_guest": 0}}, "+1": {"is_settled": false, "nearest_atoms_Å": {"O": [1.53, 1.57, 1.61, 2.84, 2.93, 3.01], "Zr": [2.76]}, "guest_off_its_site_Å": 1.27, "largest_move_of_a_host_atom_Å": 1.09, "the_cell's_moment_μB": 1, "moment_on_the_guest_μB": 0.0, "highest_filled_orbital": {"eV": -0.04, "percent_on_the_guest": 0}, "lowest_empty_orbital": {"eV": 4.51, "percent_on_the_guest": 0}}, "-2": {"is_settled": false, "nearest_atoms_Å": {"O": [1.53, 1.55, 1.56, 2.83, 3.0], "Zr": [2.61, 3.07]}, "guest_off_its_site_Å": 1.09, "largest_move_of_a_host_atom_Å": 0.26, "the_cell's_moment_μB": 0, "highest_filled_orbital": {"eV": -0.01, "percent_on_the_guest": 0}, "lowest_empty_orbital": {"eV": 6.54, "percent_on_the_guest": 0}}}}}, "structure": {"host": {"relaxed_in": "r²SCAN", "relaxed_by": "our DFT code", "cell": {"a": 5.153, "b": 5.225, "c": 5.33, "beta": 99.41}, "sites": [["Zr", "4e", 0.2239, 0.0421, 0.2903], ["O", "4e", 0.0504, 0.7427, 0.5221], ["O", "4e", 0.4311, 0.167, 0.6554]], "starting_structure": "a measured one from the Crystallography Open Database"}, "defect_in_r²SCAN": {"supercell_vectors_Å": [[6.014, -5.225, -5.27], [6.014, 5.225, -5.27], [3.43, 0.0, 10.51]], "the_16_nearest_atoms_from_the_guest_by_charge_Å": {"+2, not settled": [["O", 1.55, -0.14, 0.27], ["O", -0.66, -0.43, -1.4], ["O", -1.1, -0.54, 1.13], ["O", -0.11, 1.78, 0.41], ["O", 0.74, 2.0, 1.58], ["O", -1.46, 2.13, 0.91], ["Zr", -2.28, -1.55, -0.51], ["O", 1.17, -2.7, -0.84], ["O", -1.16, 2.29, -1.86], ["O", 1.19, -0.77, 2.89], ["Zr", 2.45, 0.6, 2.08], ["Zr", 2.83, -1.55, -0.52], ["Zr", -0.44, -2.02, 2.53], ["O", 2.11, -0.87, -2.41], ["Zr", 0.39, -1.96, -2.72], ["O", -3.51, -0.12, 0.32]], "+1, not settled": [["O", 1.51, 0.06, 0.31], ["O", -0.69, -0.32, -1.37], ["O", -1.07, -0.36, 1.13], ["Zr", -2.34, -1.4, -0.46], ["O", 1.07, -2.49, -0.74], ["O", 0.91, 2.32, 1.46], ["O", 0.91, 2.86, 0.24], ["Zr", 2.79, -1.42, -0.44], ["O", 1.15, -0.6, 2.93], ["O", -1.18, 2.38, -1.78], ["O", -1.8, 2.41, 1.14], ["Zr", -0.51, -1.85, 2.59], ["O", 2.07, -0.77, -2.36], ["Zr", 0.34, -1.85, -2.67], ["Zr", 2.45, 0.74, 2.12], ["O", -1.67, -2.88, 0.96]], "-2, not settled": [["O", 0.22, 1.17, -0.98], ["O", 0.85, -1.3, -0.01], ["O", -0.15, 0.39, 1.54], ["Zr", 1.54, -0.78, 1.98], ["O", 2.62, 0.82, 0.71], ["O", -2.72, 0.88, 0.87], ["Zr", 1.92, 2.31, -0.7], ["O", -1.72, -1.91, -1.8], ["O", -2.2, -2.0, 1.03], ["O", -2.24, 0.84, -2.04], ["Zr", -1.44, 1.79, 2.34], ["Zr", -0.56, 1.8, -2.86], ["O", 0.31, -2.26, 2.65], ["Zr", 1.91, -2.91, -0.68], ["O", 3.03, 0.71, -1.92], ["O", 1.19, -2.31, -2.61]]}}}, "notes": {"on all the methods": ["Charges from +2 to −2 were calculated, in a supercell of 72 atoms whose images lie 9.6 Å apart. There, at one mean-value k-point, away from Γ, VASP relaxed 118 defect structures with PBEsol, and then, with r²SCAN, the best at each charge that the defect held. A relaxation stops, often at its first step in the second functional, once it is predicted to gain under 4 meV more in the first or 8 meV in the second (16 after its first step), and that gain is counted. One that runs out of steps may have up to 50 meV left. The size correction (after Kumagai and Oba) uses a static permittivity of 17 to 23 by axis. Of the structures in PBEsol, 48 began from random distortions, at charges of +2, +1, 0 and −2, and 28 of these came to no usable end. Where PBEsol left other forms near the best there, the lowest few were relaxed in r²SCAN too. Last, 13 in PBEsol began from the best structure of a nearby charge, which led to a lower state at a charge of +2. That stage, with its finds carried to nearby charges, lowered the first supercell's own state by 0.22 eV at +2. After all that, one more structure was supplied, since other runs of ours suggested a lower state or a further stable charge. At +1 there was one from a separate search of ours for the same defect, in r²SCAN and HSE06, whose moves of the atoms were copied from a wider supercell. That one was relaxed in r²SCAN in the first supercell and, if it was sound there, in the larger one, which decides. That lowered r²SCAN's own state by 0.26 eV at +1. No such find was supplied at other charges, whose changes in the larger supercell stay as they were.", "This Be has no valence electron left to give once the defect's charge is −2, so at +2 the further holes are on the host's atoms.", "Only the nearest neighbours are listed, so longer bonds may be left out.", "Every value leaves out spin–orbit coupling, which in r²SCAN hardly changes the host's gap.", "The host was relaxed with its symmetry kept. On a coarser k-mesh that both codes took, VASP's gap with the supercell's PAW files differs from our DFT code's in HSE06 by +0.003 eV (+0.1%), and in DD-RSH-CAM by +0.014 eV (+0.2%).", "DD-RSH-CAM's share of exact exchange comes from the electronic permittivity in r²SCAN, and wasn't made self-consistent. Fitted to the screening in the random-phase approximation on r²SCAN's bands, its inverse range is 1.47 Å⁻¹.", "The search can still miss a lower structure. In 91 settled defects of a random sample, twelve further random starting structures at each charge that they held lowered the least energy at some Fermi level by over 0.1 eV in 11, in r²SCAN's first supercell. The median of those falls was 0.4 eV (17% of the gap), and the largest 1.9 eV. Counting unstable charges too, 27 of 424 states fell by over 0.1 eV. This record's values include no such further random structures.", "At a charge of +2, the search's last stage replaced its earlier state, for a gain of under 0.5 eV. That earlier state could still be the lower in a larger supercell or a hybrid.", "To scale any error here, 0.1 eV is 1.9% of this crystal's gap in HSE06. The tests and other runs of ours that the methods' notes cite mostly used earlier builds of the programs."], "on r²SCAN": ["Aligned by the mean electrostatic potential, HSE06's valence-band top lies 0.70 eV below r²SCAN's, and its conduction-band bottom 0.36 eV above r²SCAN's, whose gap is 4.15 eV with the supercell's settings. Unless it is said below, a deep level stays put while those edges move, so its depth changes by that edge's shift.", "With r²SCAN, VASP also relaxed the states that are stable or nearly so in a larger supercell, of 144 atoms whose images lie 12.5 Å apart, and corrected them likewise. That changed their energies by +0.08 eV at +2, +0.09 eV at +1, +0.10 eV at 0, +0.04 eV at −1, +0.01 eV at −1 with the hole trapped and +0.05 eV at −2. The results include those changes, while the structures and the relaxation that follows a capture are the first cell's. Any other charge takes the change of the nearest one that was repeated without a trapped carrier. Counting from the valence-band top, the first cell alone gave (+2/+1) at 0.73 eV; (+1/−2) at 1.37 eV. Not all of that is settled.", "At a charge of −2, it has 3 O at 1.54 to 1.59 Å, where Zr had 7 O at 2.05 to 2.27 Å (of which 4 O are now 2.99 to 3.15 Å away), and lies 1.1 Å off the site. At a charge of +1, with one unpaired electron and 85% of the atoms' spin on two O, it has 3 O at 1.54 to 1.60 Å, where Zr had 7 O at 2.05 to 2.27 Å (of which 4 O are now 2.88 to 3.22 Å away), and lies 1.2 Å off the site, and one O atom has moved 1.0 Å off its site, and two O have formed a bond of 1.33 Å. At a charge of +2, it has 4 O at 1.58 to 1.83 Å, where Zr had 7 O at 2.05 to 2.27 Å (of which 3 O are now 2.66 to 3.18 Å away), and lies 1.1 Å off the site, and one O atom has moved 1.9 Å towards the defect's site, and two O have formed a bond of 1.47 Å.", "At a charge of 0 it or the atoms near it can rearrange, but the best such structure that was found misses being stable by 0.42 eV where it comes nearest: it has 4 O at 1.61 to 1.83 Å, where Zr had 7 O at 2.05 to 2.27 Å (of which 3 O are now 2.41 to 3.10 Å away), and lies 0.8 Å off the site, and one O atom has moved 1.2 Å towards the defect's site, and two O have formed a bond of 1.50 Å.", "The following capture's numbers are only for information, and aren't settled, since the energy of one of its two charges isn't. At a charge of +1 the defect can capture an electron from the conduction-band bottom, which frees 3.43 eV. The atoms then move, by 4.5 amu^½ Å in mass-weighted distance, and give 1.15 eV to phonons, so the emission peaks at 2.27 eV. Of that relaxation, 0.31 eV is the correction for the cell's size, mostly for the ions' polarisation beyond it. The motion and its forces are only those within the cell. By the forces that set off that motion, the phonons' mean energy is 104 meV, and so the Huang–Rhys factor is 11. That makes the band 0.82 eV wide at half its height in the cold, and 0.83 eV at 300 K. The two states' parabolas cross 1.1 eV up, which is the classical barrier to capture without light. Any error in HSE06's gap passes into these energies. This capture is at the level (+1/0), 1.78 eV above the valence-band top and 3.43 eV below the conduction-band bottom. That isn't among the levels above, since the state at a charge of 0 misses being stable by 0.42 eV where it comes nearest. In that state, it has 4 O at 1.61 to 1.83 Å, where Zr had 7 O at 2.05 to 2.27 Å (of which 3 O are now 2.41 to 3.10 Å away), and lies 0.8 Å off the site, and one O atom has moved 1.2 Å towards the defect's site, and two O have formed a bond of 1.50 Å.", "The closed shell at a charge of 0 came out unstable beside a stable open one, from whose structure it may not have been started. So a lower form or spin of it may have been missed, and its energy and levels aren't settled.", "These numbers aren't settled, and are only for information. The charges that came out stable are +2, +1 and −2. With the Fermi level at the valence-band top, the formation energy came out at 4.69 eV at a charge of 0. Counted from the valence-band top, the runs put the level (+1/−2) at 1.36 eV.", "With the Fermi level at the valence-band top, the formation energy is 5.84 eV at a charge of −1. By these runs that charge is never stable.", "O₂ is taken as no richer than at 1000 K and 1 bar, and all else is at 0 K. With the Fermi level less than 1.72 eV below the conduction-band bottom its energy is below zero, so it would form until it had pushed the Fermi level back.", "HSE06 often makes so wide a gap too narrow, by a few tenths of an eV or, in the widest, by over 2 eV, so levels may lie further from one edge or both than is given, and one just inside the true gap may be missed. The edges' error also passes into the formation energies of charged states, and of those with a shallow or localised carrier.", "At a charge of +2, some of the holes are in a bond between the host's own O atoms. In r²SCAN the lowest such bond that we found in the perfect crystal, calculated likewise, has its own level (+2/0) 0.51 eV above the valence-band top. The perfect crystal wasn't tried with several such bonds, which may attract each other, so a level at which a second one forms may still be the host's.", "The chemical potentials rest on energies at 0 K in r²SCAN, by our DFT code, of the elements, the host and any competing phases, each relaxed within its symmetry and searched for lower magnetic states in small cells. Those phases were picked from lists of known and predicted crystals by earlier calculations and learned potentials' estimates, so one may have been missed. Unmeasured cells that seem to be only the host with a little of the guest weren't counted.", "Between the charges +2 and +1 this Be's Bader charge changes by only 0.01 e, so the carriers that make that difference probably lie mostly on the host's atoms.", "Between the charges +1 and −2 this Be's Bader charge changes by only 0.01 e, so the carriers that make that difference probably lie mostly on the host's atoms."], "on HSE06": ["Our DFT code then relaxed the perfect cell and seven of the defect's structures in HSE06, on the same lattice. The perfect cell's atoms moved by up to 0.01 Å, which gained 0.04 eV, and the defect's structures were given the same moves beforehand. The valence-band top and the gap of 5.29 eV are HSE06's by our DFT code for the crystal's own cell, whose atoms were relaxed likewise, but on a k-mesh and with its symmetry kept. That widened the gap by 0.08 eV.", "The study in r²SCAN has these doubts. The closed shell at a charge of 0 came out unstable beside a stable open one, from whose structure it may not have been started. So a lower form or spin of it may have been missed, and its energy and levels aren't settled. The hybrid started only from what was supplied, and from that study's structures, so a level beside a charge of 0 isn't settled here either.", "At each structure's end our DFT code searched for a lower electronic state, with the net spin free. The atoms were held in that search, so it can miss a state that is lower only once they have moved. For the states that count it found none more than 0.03 eV lower.", "Last, this hybrid relaxed the defect straight from each supplied structure. At +1 that gave the state that counts, whose gain on relaxing is from there.", "With r²SCAN, VASP also relaxed the states that are stable or nearly so in a larger supercell, of 144 atoms whose images lie 12.5 Å apart, and corrected them likewise. That changed their energies by +0.08 eV at +2, +0.09 eV at +1, +0.10 eV at 0, +0.01 eV at −1 and +0.05 eV at −2. HSE06 wasn't run in that cell, and its energies at those charges are given the same changes. Any other charge takes the change of the nearest one that was repeated without a trapped carrier. Where its own hole is spread and not trapped, that state takes the change of the one without it.", "As the Fermi level rises through the gap, the defect's charge seems to go from +2 to +1, then −2. (+2/+1) lies 1.02 eV above the valence-band top and 4.26 eV below the conduction-band bottom. (+1/−2) isn't settled, and came out 1.44 eV above the valence-band top and 3.84 eV below the conduction-band bottom. It takes more than one electron at once (negative U), and there the charge 0 lies 0.50 eV higher and −1 lies 0.49 eV higher.", "Counting from the valence-band top, the study from r²SCAN's energies, in HSE06's gap of 5.21 eV on r²SCAN's structure, has (+2/+1) at 0.74 eV; (+1/−2) at 1.36 eV. Not all of that study's levels are settled.", "At a charge of −2, it has 3 O at 1.54 to 1.58 Å, where Zr had 7 O at 2.05 to 2.27 Å (of which 4 O are now 2.99 to 3.18 Å away), and lies 1.1 Å off the site. At a charge of +1, with one unpaired electron and 90% of the atoms' spin on two O, it has 3 O at 1.54 to 1.60 Å, where Zr had 7 O at 2.05 to 2.27 Å (of which 4 O are now 2.91 to 3.25 Å away), and lies 1.3 Å off the site, and one O atom has moved 1.0 Å off its site, and two O have formed a bond of 1.30 Å. At a charge of +2, it has 4 O at 1.57 to 1.82 Å, where Zr had 7 O at 2.05 to 2.27 Å (of which 3 O are now 2.63 to 3.23 Å away), and lies 1.1 Å off the site, and one O atom has moved 2.0 Å towards the defect's site, and two O have formed a bond of 1.41 Å.", "At a charge of 0 it can rearrange, but the best such structure that was found misses being stable by 0.50 eV where it comes nearest: it has 4 O at 1.60 to 1.83 Å, where Zr had 7 O at 2.05 to 2.27 Å (of which 3 O are now 2.40 to 3.11 Å away), and lies 0.8 Å off the site, and one O atom has moved 1.3 Å towards the defect's site, and two O have formed a bond of 1.47 Å.", "The defect's own relaxation in HSE06 gained 0.12 eV at +2, 0.40 eV at +1, 0.05 eV at 0, 0.03 eV at −1 and 0.01 eV at −2.", "At a charge of +2 the defect can capture an electron from the conduction-band bottom, which frees 4.26 eV. The atoms then move, by 7.3 amu^½ Å in mass-weighted distance. Any error in HSE06's gap passes into these energies. So this capture's relaxation may include a step from one well to another, which one pair of parabolas doesn't describe, and no phonon energy, Huang–Rhys factor, barrier or width is given. With the atoms held, the captured electron's level lies near its band as the supercell's own run has that, which needn't be at the edge from which these energies count. So it may be mixed with that band's states, which would weaken the forces, and the relaxation energy, the phonons' energy, the Huang–Rhys factor, the barrier and any emission aren't settled. This hybrid's light, as it's calculated here, wasn't checked against measurement.", "HSE06 often makes so wide a gap too narrow, by a few tenths of an eV or, in the widest, by over 2 eV, so levels may lie further from one edge or both than is given, and one just inside the true gap may be missed.", "The search can miss holes that are trapped on separate anions, and the hybrid was given a further start for them only where its notes say so, on one choice of atoms. So a state with several holes may lie lower than any here, by some tenths of an eV or more, which would move or add levels on the valence band's side.", "At a charge of +2, some of the holes are in a bond between the host's own O atoms. In HSE06 the lowest such bond that we found in the perfect crystal, calculated likewise, has its own level (+2/0) 0.67 eV above the valence-band top. The perfect crystal wasn't tried with several such bonds, which may attract each other, so a level at which a second one forms may still be the host's."], "on DD-RSH-CAM": ["Our DFT code then relaxed the perfect cell and seven of the defect's structures in DD-RSH-CAM, on the same lattice. The perfect cell's atoms moved by up to 0.06 Å, which gained 0.17 eV, and the defect's structures were given the same moves beforehand. The valence-band top and the gap of 6.33 eV are DD-RSH-CAM's by our DFT code for the crystal's own cell, whose atoms were relaxed likewise, but on a k-mesh and with its symmetry kept. That widened the gap by 0.17 eV. DD-RSH-CAM's share of exact exchange falls from 100% at short range to 21% at long range, which is the inverse of the crystal's electronic permittivity, and is half way between at 0.3 Å. Where a band edge is made of d levels whose shell isn't full, DD-RSH-CAM's gap can be far too wide: by 1 to 3 eV in the monoxides from MnO to NiO (Liu et al., 2020, J. Phys.: Condens. Matter 32, 015502). In our tests it is 0.7 eV too wide in TiO₂, whose shell is empty, and in LiCoO₂, whose cobalt has no moment, it is 6.5 eV where HSE06 gives 4.2.", "The study in r²SCAN has these doubts. The closed shell at a charge of 0 came out unstable beside a stable open one, from whose structure it may not have been started. So a lower form or spin of it may have been missed, and its energy and levels aren't settled. The hybrid started only from what was supplied, and from that study's structures, so a level beside a charge of 0 isn't settled here either.", "At each structure's end our DFT code searched for a lower electronic state, with the net spin free. The atoms were held in that search, so it can miss a state that is lower only once they have moved. For the states that count it found none more than 0.03 eV lower.", "Last, this hybrid relaxed the defect straight from each supplied structure. At +1 that gave the state that counts, whose gain on relaxing is from there.", "With r²SCAN, VASP also relaxed the states that are stable or nearly so in a larger supercell, of 144 atoms whose images lie 12.5 Å apart, and corrected them likewise. That changed their energies by +0.08 eV at +2, +0.09 eV at +1, +0.10 eV at 0, +0.01 eV at −1 and +0.05 eV at −2. DD-RSH-CAM wasn't run in that cell, and its energies at those charges are given the same changes. Any other charge takes the change of the nearest one that was repeated without a trapped carrier. Where its own hole is spread and not trapped, that state takes the change of the one without it.", "As the Fermi level rises through the gap, the defect's charge seems to go from +2 to +1, then −2. (+2/+1) lies 1.70 eV above the valence-band top and 4.63 eV below the conduction-band bottom. (+1/−2) isn't settled, and came out 2.15 eV above the valence-band top and 4.18 eV below the conduction-band bottom. It takes more than one electron at once (negative U), and there the charge 0 lies 0.65 eV higher and −1 lies 0.33 eV higher.", "Counting from the valence-band top, the study from r²SCAN's energies, in HSE06's gap of 5.2 eV, has (+2/+1) at 0.74 eV; (+1/−2) at 1.36 eV. That puts (+2/+1) 4.47 eV and (+1/−2) 3.85 eV below HSE06's conduction-band bottom. Not all of that study's levels are settled.", "At a charge of −2, it has 3 O at 1.53 to 1.56 Å, where Zr had 7 O at 2.05 to 2.30 Å (of which 4 O are now 3.00 to 3.25 Å away), and lies 1.1 Å off the site. At a charge of +1, with one unpaired electron and 93% of the atoms' spin on two O, it has 3 O at 1.53 to 1.61 Å, where Zr had 7 O at 2.05 to 2.30 Å (of which 4 O are now 2.93 to 3.28 Å away), and lies 1.3 Å off the site, and one O atom has moved 1.1 Å off its site, and two O have formed a bond of 1.28 Å. At a charge of +2, it has 4 O at 1.56 to 1.80 Å, where Zr had 7 O at 2.05 to 2.30 Å (of which 3 O are now 2.63 to 3.25 Å away), and lies 1.1 Å off the site, and one O atom has moved 2.0 Å towards the defect's site, and two O have formed a bond of 1.40 Å.", "At a charge of 0 it can rearrange, but the best such structure that was found misses being stable by 0.65 eV where it comes nearest: it has 4 O at 1.60 to 1.86 Å, where Zr had 7 O at 2.05 to 2.30 Å (of which 3 O are now 2.40 to 3.13 Å away), and lies 0.8 Å off the site, and one O atom has moved 1.3 Å towards the defect's site, and two O have formed a bond of 1.44 Å.", "The defect's own relaxation in DD-RSH-CAM gained 0.30 eV at +2, 0.49 eV at +1, 0.13 eV at 0, 0.08 eV at −1 and 0.05 eV at −2.", "The following capture's numbers are only for information, and aren't settled, since one of its two states isn't counted as stable. At a charge of −1 the defect can capture an electron from the conduction-band bottom, which frees 4.51 eV. The atoms then move, by 2.6 amu^½ Å in mass-weighted distance, and give 1.59 eV to phonons, so the emission peaks at 2.92 eV. Of that relaxation, 0.33 eV is the correction for the cell's size, mostly for the ions' polarisation beyond it. The motion and its forces are only those within the cell. By the forces that set off that motion, the phonons' mean energy is 61 meV, and so the Huang–Rhys factor is 26. That makes the band 0.73 eV wide at half its height in the cold, and 0.81 eV at 300 K. The two states' parabolas cross 1.3 eV up, which is the classical barrier to capture without light. Any error in DD-RSH-CAM's gap passes into these energies. This capture is at the level (−1/−2), 1.82 eV above the valence-band top and 4.51 eV below the conduction-band bottom. That isn't among the levels above, since the state at a charge of −1 misses being stable by 0.33 eV where it comes nearest. In that state, with one unpaired electron and 72% of the atoms' spin on one O, it has 3 O at 1.52 to 1.56 Å, where Zr had 7 O at 2.05 to 2.30 Å (of which 4 O are now 2.98 to 3.29 Å away), and lies 1.1 Å off the site.", "The search can miss holes that are trapped on separate anions, and the hybrid was given a further start for them only where its notes say so, on one choice of atoms. So a state with several holes may lie lower than any here, by some tenths of an eV or more, which would move or add levels on the valence band's side.", "At a charge of +2, some of the holes are in a bond between the host's own O atoms. In DD-RSH-CAM the lowest such bond that we found in the perfect crystal, calculated likewise, has its own level (+2/0) 1.36 eV above the valence-band top. The perfect crystal wasn't tried with several such bonds, which may attract each other, so a level at which a second one forms may still be the host's."]}, "run_times": ["HSE06 single point, with a search for lower states, in our DFT code (72 atoms): 295 s on 8 vCPUs (AMD EPYC).", "HSE06 relaxation, with a search for lower states, in our DFT code, 2 runs (72 atoms): 188 to 626 s each on 8 vCPUs (AMD EPYC).", "HSE06 band edges of the host in our DFT code (12 atoms): 12 s on 16 vCPUs (AMD EPYC).", "HSE06 relaxation of the host's own cell in our DFT code (12 atoms): 41 s on 8 vCPUs (AMD EPYC).", "HSE06 band edges of the host in our DFT code (12 atoms): 31 s on 8 vCPUs (Intel Xeon).", "HSE06 relaxation, with a search for lower states, in our DFT code, 5 runs (72 atoms): 14 to 25 s each on one H200.", "DD-RSH-CAM single point, with a search for lower states, in our DFT code (72 atoms): 439 s on 8 vCPUs (AMD EPYC).", "DD-RSH-CAM relaxation, with a search for lower states, in our DFT code, 2 runs (72 atoms): 479 to 876 s each on 8 vCPUs (AMD EPYC).", "DD-RSH-CAM band edges of the host in our DFT code (12 atoms): 20 s on 16 vCPUs (AMD EPYC).", "DD-RSH-CAM relaxation of the host's own cell in our DFT code (12 atoms): 230 s on 8 vCPUs (Intel Xeon).", "DD-RSH-CAM band edges of the host in our DFT code (12 atoms): 51 s on 8 vCPUs (AMD EPYC).", "DD-RSH-CAM relaxation, with a search for lower states, in our DFT code, 5 runs (72 atoms): 25 to 44 s each on one H200.", "HSE06 relaxation, with a search for lower states, in our DFT code (72 atoms): 28 s on one H100.", "HSE06 single point, with a search for lower states, in our DFT code (72 atoms): 19 s on one H100.", "DD-RSH-CAM relaxation, with a search for lower states, in our DFT code (72 atoms): 48 s on one H100.", "DD-RSH-CAM single point, with a search for lower states, in our DFT code (72 atoms): 14 s on one H100.", "HSE06 single point of a reference in our DFT code, 2 runs (2 atoms): 10 to 41 s each on 8 vCPUs (AMD EPYC).", "r²SCAN single point, with a search for lower states, in our DFT code, 4 runs (72 atoms): 36 to 99 s each on 8 vCPUs (AMD EPYC, Intel Xeon).", "r²SCAN single point of a reference in our DFT code, 2 runs (2 atoms): 3 to 8 s each on 8 vCPUs (AMD EPYC).", "G₀W₀ of the host in our DFT code (12 atoms): 22 s on 16 vCPUs (AMD EPYC).", "G₀W₀ of a doped supercell in our DFT code (72 atoms): 81 s on 16 vCPUs (AMD EPYC)."]}